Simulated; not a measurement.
{"film": "amorphous In–Zn oxide (In:Zn = 2:1)", "defect": "an oxygen vacancy", "method": "Plane-wave PAW DFT in VASP 6.6.1, with the potentials In_d, Ga_d_GW, Zn, O and H, at 450 eV, in a periodic amorphous cell of about 72 metal atoms, made self-consistent at the one k-point (¼, ¼, ¼). Each run begins with a rough one in PBEsol, which in a charged cell gives a BRMIX warning, as it starts from neutral atoms. Every run is a single point at a structure that r²SCAN relaxed in our DFT code, in a cell that a learned potential had quenched. A defect's structure is a minimum from a search about one site. It needn't be the lowest there, nor its charge the stable one. The cell has one defect for about 100 O, and a uniform background cancels any charge. Its O are matched to the perfect film's by the least movement, which also names any vacant site, and a distance from the defect is from the nearest of that site and its H. r²SCAN and LAK are meta-GGAs, and HSE06 is a screened hybrid. A quadrupole coupling, as NMR sees it, is C_Q = eQV_zz/h, where V_zz is the largest principal value in size of the electric field gradient at the nucleus, with the atoms at rest and no spin. η is that tensor's asymmetry, from 0 to 1, and near 1 the sign of C_Q means little. Q is 2.85783 for ²H, −25.58 for ¹⁷O, 772 for ¹¹⁵In, 107 for ⁷¹Ga and 122 for ⁶⁷Zn, in mb (Pyykkö, Mol. Phys. 116, 1328, 2018), the last good to 8%. The cores are frozen, so their polarisation is left out. The atoms described are any H, any hydroxyl's O, the nearest metal to any H on metal and, where electrons are trapped, the nearby metal or pair of metals whose spheres gain most s electrons in r²SCAN. Beside an H, those must also match the metals that hold the electrons in our DFT code. If that leaves no O or no metal, the most changed one is added, which is that within 4 Å whose 1s level the defect moves most, up or down. In, Ga and Zn count as bonded to O within 2.65, 2.35 and 2.5 Å, and to H within 2.45, 2.2 and 2.25, and H to O within 1.3.", "film's_making": "The film is modelled by 8 cubic, periodic and stoichiometric cells of 168 atoms, with no surface and no hydrogen of their own. A learned potential cooled each from a melt, at 30 K/ps from 1,900 to 700 K, at no pressure. Most compositions were cooled more slowly, but those like this one then tend to crystallise. r²SCAN relaxed the cells to zero pressure, though a cube keeps a shear stress of about 1 GPa, and aged them: it put a vacancy (neutral, and +2) or a proton at each O, or a hydride beside each metal atom, relaxed, undid that and relaxed again, and kept any form that was over 0.04 eV lower with no O–O or metal–metal bond. A wider search can still find lower ones. A sputtered or ALD film isn't made so, and its structure may differ.", "known_errors": "Against PySCF's r²SCAN with all electrons in 11 small molecules, the gradients at In, Ga and Zn were on average 10 to 12% too small with the usual potentials, and 2 to 4% with semicore ones, which free the next s and p shells. With either they were about 4% too small at O, and 3% too large at H. In four cells of amorphous InGaZnO₄, semicore potentials raised In's by 10%, Ga's by 9% and Zn's by 4%. No value here is corrected for that. In five defects' cells with the usual potentials, a cutoff of 600 eV or four k-points moved an element's in r²SCAN by under 1% on average. No larger cell was tried, and no second code has repeated a film.", "lab_check": "Against seven measured couplings of Zn, Ga and O in crystalline oxides and hydroxides, r²SCAN's median miss was 20%, which misses our bar of 15%, LAK's 20% and HSE06's 18%. r²SCAN's were 20 to 26% too small at three Ga, 43% at the one Zn, and up to 17% too large at three O. With semicore potentials, which we tried afterwards, its median miss was 18%. We found none at In or H, or in a film.", "series": "Quadrupole couplings: oxygen vacancies in amorphous In–Zn oxide (In:Zn = 2:1)", "cell": {"name": "cell 5, site 141", "atoms_with_no_defect": "In48 Zn24 O96", "side_Å": 12.98, "film's_density_g/cm³": 6.48}, "charge": "+2", "metals_about_the_vacant_site_in_the_perfect_film": "In2Zn2", "atoms_within_4_Å_of_the_defect_or_described_below,_by_their_numbers_in_this_cell,_xyz_in_Å": "the vacant site: 0.00 0.00 0.00; Zn 67: -1.57 0.37 -1.23; O 141: 1.15 -1.81 0.45; In 13: -0.90 -1.48 1.34; Zn 54: 1.04 -1.29 -1.53; In 45: 0.85 1.42 1.77; O 105: -2.41 -0.40 0.43; O 84: -0.91 -1.25 -1.99; O 78: 0.15 -0.36 2.76; O 144: -1.64 2.19 -0.63; O 119: 2.69 0.48 1.02; O 136: -1.33 1.90 2.06; O 153: 2.54 -0.11 -1.94; O 145: 0.98 3.12 0.64; O 134: -1.11 -3.34 0.31; In 30: -3.14 1.52 0.95; In 19: 3.26 -1.69 0.85; O 95: 0.87 -3.26 -1.87; O 163: -2.06 1.21 -3.11; In 9: 3.64 1.29 -0.71", "about_this_form": ["The film doesn't go back once this defect is undone, so its changes include a lasting rearrangement."], "nuclei": [{"nucleus": "¹⁷O of atom 119", "is": "the most changed O within 4 Å", "neighbours_(and_how_many_O_each_metal_has)": "In at 2.14 Å (5 O), In at 2.17 Å (6 O), In at 2.19 Å (5 O), In at 2.25 Å (5 O)", "from_the_defect_Å": 2.91, "in_the_perfect_film": "In at 2.07 Å (5 O), In at 2.08 Å (6 O), In at 2.08 Å (5 O)", "moved_from_there_Å": 0.12, "in_the_perfect_film_in_r²SCAN": {"C_Q_MHz": 3.49, "η": 0.45}, "C_Q_MHz": {"r²SCAN": 2.68, "LAK": 2.59, "HSE06": 2.76}, "η": {"r²SCAN": 0.93, "LAK": 0.92, "HSE06": 0.94}}, {"nucleus": "¹¹⁵In of atom 45", "is": "the most changed metal within 4 Å", "neighbours": "O at 2.05, 2.16, 2.16, 2.19 and 2.25 Å; nearest metal In at 3.02 Å", "from_the_defect_Å": 2.42, "in_the_perfect_film": "O at 2.06, 2.07, 2.16, 2.18 and 2.28 Å; nearest metal In at 3.15 Å", "moved_from_there_Å": 0.26, "in_the_perfect_film_in_r²SCAN": {"C_Q_MHz": -212, "η": 0.63}, "C_Q_MHz": {"r²SCAN": -288, "LAK": -285, "HSE06": -309}, "η": {"r²SCAN": 0.95, "LAK": 0.95, "HSE06": 0.95}}], "other_atoms_within_4_Å": {"columns": "the atom (and its neighbours), its distance from the defect in Å, C_Q in MHz in the perfect film in r²SCAN, the same here in r²SCAN, LAK and HSE06, and η here in r²SCAN", "rows": ["Zn 67 (4 O) 2.03 43.8 45.8 46.5 46.3 0.51", "O 141 (In3Zn, was In2Zn2) 2.19 1.91 -3.17 -3.05 -3.32 0.88", "In 13 (5 O) 2.19 156 154 152 162 0.81", "Zn 54 (4 O) 2.25 20.3 -19.3 -19.7 -20.3 0.88", "O 105 (In2Zn, was In3) 2.48 2.99 -4.02 -3.72 -4.36 0.72", "O 84 (InZn3, was In2Zn2) 2.52 2.62 3.45 -3.31 3.62 0.98", "O 78 (In3Zn) 2.79 0.90 1.43 1.31 1.53 0.37", "O 144 (In3Zn) 2.81 3.51 3.29 3.09 3.46 0.29", "O 136 (In4) 3.10 2.57 3.95 3.73 4.17 0.56", "O 153 (In3Zn) 3.19 2.65 3.57 3.28 3.75 0.83", "O 145 (In2Zn) 3.33 5.04 4.50 4.11 4.76 0.36", "O 134 (In4) 3.53 -1.82 1.81 1.66 1.96 0.85", "In 30 (6 O, was 5 O) 3.62 143 195 192 204 0.68", "In 19 (5 O) 3.77 376 185 183 194 0.65", "O 95 (In3Zn) 3.86 1.81 -3.28 -3.11 -3.50 0.18", "O 163 (In3Zn2, was In3Zn) 3.93 0.85 -1.68 -1.57 -1.83 0.86", "In 9 (5 O) 3.93 124 165 164 172 0.32"]}, "run_times": ["r²SCAN ground state, with core levels and field gradients, in VASP, 2 runs (167 to 168 atoms): 596 to 785 s each on 16 vCPUs (AMD EPYC).", "LAK ground state, with core levels and field gradients, in VASP (167 atoms): 720 s on 16 vCPUs (AMD EPYC).", "HSE06 ground state, with core levels and field gradients, in VASP (167 atoms): 2,857 s on 16 vCPUs (AMD EPYC)."]}